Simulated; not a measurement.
{"step": "CH2CNH* → CHCNH* + H*", "face": "Pt(111)", "about": "Part of a network of reactions for the thermal atomic layer deposition of Pt on itself. The slab was cut from the crystal at rev-vdW-DF2's lattice (a = 3.954 Å), and is 6.8 Å thick, with its lowest 50% of atoms held. In rev-vdW-DF2's tests of this slab with Cl, CO and an adatom, a finer k-mesh than the energies' moved an energy of adsorption by up to 0.02 eV (1.5%), a wider cell (where the site was the same) by 0.03 eV (1.7%), and more held layers by 0.04 eV (2.7%), where the percentages are of those energies' mean size.", "method": "Plane-wave PAW DFT in our DFT code. rev-vdW-DF2 made the structures and vibrations, from starts that learned potentials proposed, and r²SCAN+rVV10, optB88-vdW and RPBE are single points on those structures. optB88-vdW is close kin to rev-vdW-DF2, so their agreement shows little, and RPBE has no dispersion, so it binds large fragments too weakly. A star marks what is adsorbed. Each fragment is alone in its cell on a clean face, where a film that grows is crowded and rough. Energies are electronic, with no zero-point energy unless they say so. The slab is Pt76, with its lowest 38 atoms held, in a cell of 1.29 nm² by 22.5 Å, with a dipole correction. Its k-mesh is 2×2 shifted for structures and 3×3 shifted for energies, which are extrapolated from a Gaussian smearing of 0.2 eV. Each energy had a search for lower electronic states. rev-vdW-DF2's also tested for a magnet, and the other methods have spin only where it found one. Wavenumbers are with the slab held still, so by the reduced mass the stretch of a bond to one of its atoms is too low, by up to about half where that atom is much the lighter. Reactants and products are each at their lowest found, and apart, from runs that aren't among those timed here. Free molecules and solids were relaxed in rev-vdW-DF2 too, in cells and meshes of their own, and each method has one cutoff for them and the slab. Atoms count as bonded within 1.22 times the sum of their covalent radii plus 0.1 Å, and hollows of different stacking aren't told apart.", "search": "The learned potential PET-MAD began 18 scans and 40 guesses with the bonds half made, and refined the lowest, which it also tried at 24 other places. Another learned potential climbed from 32 copies of the lowest tops. DFT tried 2 of the lowest paths, and a lower one may exist. Moves between sites and conformers are taken to be faster than the step. One calculator jumped between all these structures, which is the likely cause of any warning on its trajectory's energy.", "known_errors": ["Against 15 barriers of small molecules on Ru, Rh, Ir and NiAl, derived from measurements (three are those of functionals that match molecular beams, one of them RPBE), the mean absolute error was 0.41 eV (46% of the mean size) in rev-vdW-DF2, 0.50 (55%) in r²SCAN+rVV10, 0.35 (39%) in optB88-vdW and 0.16 (18%) in RPBE. On average rev-vdW-DF2 put the 7 from the gas 0.56 eV (77%) too low, the 5 splittings on the surface 0.29 eV (31%) too low and the 3 recombinations 0.28 eV (22%) too high. In rev-vdW-DF2, 29 differences between them of over 0.2 eV (0.87 on average) were 58% off, and 86% had the right sign. So rev-vdW-DF2 missed our pass mark (0.2 eV and 25%, with differences under 50% off and 85% right in sign). RPBE met it. Trends between faces are barely tested. No measured case had a halogen, a precursor or a large ligand, or was on Mo or a silicide.", "A random 162 steps were searched again on PET-MAD alone, about three times as hard and from another seed. In rev-vdW-DF2 its top was over 0.1 eV lower (about 14% of a typical barrier) in 24, and that much higher in 11. Only 10 of the lower ones were converged saddles that lead to the products, and those were at most 0.5 eV lower.", "As a test of the program alone, VASP made r²SCAN+rVV10 single points on the same structures for 1099 steps of smaller fragments without spin. Its barriers differed from our DFT code's by a mean 0.004 eV (0.6% of their mean size), and by at most 0.03."], "outcome": "The top is a saddle that was converged on DFT's forces, with a negative curvature along its mode. DFT relaxations from its two sides gave the structures before and after it. Those could stop at 0.05 eV/Å, so either may be a shelf and no true minimum.", "top_above_the_reactants_eV": {"rev-vdW-DF2": 0.79, "r²SCAN+rVV10": 0.86, "optB88-vdW": 0.81, "RPBE": 0.64, "range": "0.22 eV, 28% of their mean size (0.07 eV without RPBE)"}, "top_above_the_free_molecule_eV": {"rev-vdW-DF2": -1.24, "r²SCAN+rVV10": -1.58, "optB88-vdW": -1.09, "RPBE": -0.27, "range": "1.31 eV, 125% of their mean size (0.49 eV without RPBE)", "signs": "agree"}, "reaction_energy_eV": {"rev-vdW-DF2": 0.04, "r²SCAN+rVV10": 0.07, "optB88-vdW": 0.07, "RPBE": -0.11, "range": "0.18 eV, of values near zero (0.03 eV without RPBE)", "signs": "differ, but only by RPBE's"}, "rates": {"about": "By transition-state theory, at kT/h over the highest in free energy of the top and the two sides, with no tunnelling, diffusion or count of equivalent paths. Where two fragments meet, a constant is per site, and is to be multiplied by both coverages. The adsorbate's atoms vibrate harmonically on a rigid slab, with imaginary modes and those under 50 cm⁻¹ raised to that, which understates the entropy of what is loosely bound.", "°C": [200, 300, 400], "forward": {"rev-vdW-DF2_zero_point_change_to_the_top_eV": -0.16, "rev-vdW-DF2_prefactor_over_the_top_at_300_°C_per_s": "2.7e+13", "log10_rate_constant_per_s": {"rev-vdW-DF2": [6.7, 7.9, 8.8], "r²SCAN+rVV10": [5.8, 7.2, 8.2], "optB88-vdW": [6.4, 7.7, 8.6], "RPBE": [8.3, 9.3, 9.9], "range": [2.5, 2.1, 1.7], "range_without_RPBE": [0.9, 0.7, 0.6]}}, "backward": {"rev-vdW-DF2_zero_point_change_to_the_top_eV": 0.03, "rev-vdW-DF2_prefactor_over_the_top_at_300_°C_per_s": "9.3e+12", "log10_rate_constant_per_s": {"rev-vdW-DF2": [4.8, 6.2, 7.2], "r²SCAN+rVV10": [4.3, 5.8, 6.9], "optB88-vdW": [4.8, 6.2, 7.3], "RPBE": [4.8, 6.2, 7.3], "range": [0.5, 0.4, 0.4], "range_without_RPBE": [0.5, 0.4, 0.4]}}, "from_the_gas": {"about": "Of an ideal gas that is trapped at every collision, and then either leaves or takes this step, on 15 sites a nm².", "collisions_per_site_and_s_at_10_Pa": [13000.0, 11000.0, 11000.0], "log10_chance_per_collision": {"rev-vdW-DF2": [0.0, 0.0, 0.0], "r²SCAN+rVV10": [0.0, 0.0, 0.0], "optB88-vdW": [0.0, 0.0, 0.0], "RPBE": [-1.6, -2.1, -2.5], "range": [1.6, 2.1, 2.5], "range_without_RPBE": [0.0, 0.0, 0.0]}}}, "in_rev-vdW-DF2": {"apart": {"CH2CNH*": "C to 1 Pt; C to 2 Pt; N to 1 Pt", "CHCNH*": "C to 2 Pt; C to 1 Pt", "H*": "H to 3 Pt"}, "along_the_path": {"before": {"eV_against_the_top_on_the_structures_mesh": -0.66, "parting_C1–H2_Å": 1.1, "bonded": "C to 1 Pt (×2)"}, "top": {"eV_against_the_top_on_the_structures_mesh": 0.0, "parting_C1–H2_Å": 1.49, "bonded": "C to 2 Pt; H to 1 Pt; C to 1 Pt"}, "after": {"eV_against_the_top_on_the_structures_mesh": -0.62, "parting_C1–H2_Å": 2.97, "bonded": "C to 2 Pt; H to 2 Pt; C to 1 Pt"}}, "at_the_top": {"bonds_to_the_slab_Å": {"C1–Pt(s)": [2.08, 2.19], "H2–Pt(s)": [1.64], "C4–Pt(s)": [2.02]}, "own_bonds_Å": {"C1–H3": 1.1, "C1–C4": 1.47, "C4–N5": 1.26, "N5–H6": 1.03}, "bader_charge_e": 0.01, "bader_charges_e": {"C1": -0.15, "H2": 0.08, "H3": 0.1, "C4": 0.69, "N5": -1.1, "H6": 0.39}, "work_function_eV": {"clean": 5.95, "with_it": 5.72}, "d_band_centre_of_the_bonded_atoms_when_clean_eV": -2.18, "largest_move_of_a_slab_atom_Å": 0.2, "wavenumbers_cm-1": "752i 74 183 278 299 437 455 596 629 714 930 948 1063 1099 1650 1932 2970 3385", "structure_Å": "C1 0.00 0.00 1.67; H2 -0.55 1.39 1.77; H3 -0.64 -0.31 2.51; C4 1.43 0.16 1.95; N5 2.01 0.15 3.07; H6 3.03 0.23 3.07; Pt(s) -0.18 -1.36 0.11; Pt(s) -0.55 1.47 0.14; Pt(s) 2.21 0.31 0.10"}}, "notes": ["No barrier was sought between the gas and its adsorbed state."], "run_times": ["a search for a fragment's poses with the learned potential PET-MAD (82 atoms): 421 s on 16 vCPUs (AMD EPYC).", "a search for a step's saddles with the learned potential PET-MAD (82 atoms): 952 s on 16 vCPUs (AMD EPYC).", "rev-vdW-DF2 search for a saddle and its ends in our DFT code, with the learned potential PET-MAD choosing the steps (82 atoms): 894 s on 16 vCPUs (AMD EPYC).", "rev-vdW-DF2 relaxation of a slab in our DFT code (76 atoms): 85 s on 16 vCPUs (Intel Xeon).", "rev-vdW-DF2 single point on a slab in our DFT code, with a search for lower electronic states, 3 runs (76 to 82 atoms): 46 to 482 s each on 16 vCPUs (AMD EPYC, Intel Xeon).", "r²SCAN+rVV10 single point on a slab in our DFT code, with a search for lower electronic states, 2 runs (76 to 82 atoms): 208 to 836 s each on 16 vCPUs (AMD EPYC, Intel Xeon).", "optB88-vdW single point on a slab in our DFT code, with a search for lower electronic states, 2 runs (76 to 82 atoms): 71 to 119 s each on 16 vCPUs (AMD EPYC, Intel Xeon).", "RPBE single point on a slab in our DFT code, with a search for lower electronic states, 2 runs (76 to 82 atoms): 78 to 115 s each on 16 vCPUs (AMD EPYC, Intel Xeon).", "searches for saddles and their ends with a learned potential, and not DFT (82 atoms): 24 s on one shared H100.", "rev-vdW-DF2 force constants of an adsorbate by finite differences in our DFT code (82 atoms): 794 s on 16 vCPUs (AMD EPYC)."]}